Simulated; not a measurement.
{"material": "amorphous SiO₂/largely crystalline HfO₂ with an oxide layer of 75% Sc and 25% Zr", "family": "dipole layers between amorphous silica and largely crystalline hafnia", "design": {"dopant": "Sc", "codopant": "Zr", "share": 25}, "added_cations_1e14_per_cm2": {"Sc": 5.44, "Zr": 1.81}, "method": "Learned potentials made this structure. NEP89 quenched the two films, and PET-MAD relaxed them, and then, with every mass set to 25 u, melted the middle of the stack at 5000 K, held it at 3200 K for 4.5 ps, cooled it to 1400 K in 9 ps and then to 100 K, and relaxed it. r²SCAN at 500 eV (PAW, Γ point, dipole correction) then relaxed it for up to 12 steps, towards 0.12 eV/Å. Atoms tagged 0 stayed where the potentials put them, and those tagged 2 moved as one body. The undoped stacks' and crystalline oxides' values were calculated beforehand in the DFT code, with the same PAW files. A threshold shift is the vacuum step of a blank, which is the same stack with a layer of HfO₂, less this stack's.", "check_against_measurements": "This method missed its check: for six elements, differences between mean shifts were 0.32 V off, where 0.25 was allowed and predicting no change gives 0.44. That supports a large change's direction, and not its size. The other quantities are unchecked. Measured with Sc alone, in other stacks: −0.05 V for a whole film of its oxide, with fixed charge taken out (Adachi et al., ECS Transactions 11(4), 157, 2007). No measured shift was compared for Zr.", "limits": "There is no silicon channel, gate metal or fixed charge, and the layer was put at the interface by hand. The potentials have no explicit long-range electrostatics. PET-MAD's energies favour large dipoles more than r²SCAN's do, so it probably exaggerates differences between layers. The slab's free faces can set its gap. The melt's height is fixed by an assumed volume for each oxide, which the added thickness mostly repeats.", "note": "This is one small glass. Its step scatters from glass to glass by 0.6 to 1.2 V, depending on the layer, so only the mean of many is a prediction. A state's shares are as the DFT code divides it among the atoms, and another division would give other shares.", "zero_of_the_shifts": "The blank only adds HfO₂ to HfO₂, which should shift nothing, yet its vacuum step lies 0.26 ± 0.05 V from that of the stack with no layer, for an unknown cause. So the zero of these shifts is unsure by about that much, and those from the blank were mostly more negative than the measured ones. This layer's mean shift is negative from the blank and positive from the stack with no layer, so the calculation doesn't show which way it moves a threshold.", "threshold_shift_of_all_cells_V": {"mean": -0.124, "standard_error": 0.065, "cells": 127, "mean_from_the_stack_with_no_layer": 0.14}, "r2SCAN": {"vacuum_step_hafnia_less_silica_eV": -2.442, "slab_gap_eV": 3.944, "highest_filled_state_shares": {"Si": 0.03, "O": 0.96, "Hf": 0.0, "Sc": 0.01, "Zr": 0.0}, "lowest_empty_state_shares": {"Si": 0.0, "O": 0.39, "Hf": 0.6, "Sc": 0.0, "Zr": 0.0}, "threshold_shift_V": 0.841, "largest_force_left_eV_per_angstrom": 0.09, "dopants": {"Sc": {"effective_coordination_number": 4.66, "oxygen_bond_angstrom": 2.05, "share_of_its_oxygens_on_Si": 0.46, "share_of_its_oxygens_on_Hf": 0.67}, "Zr": {"effective_coordination_number": 5.62, "oxygen_bond_angstrom": 2.118, "share_of_its_oxygens_on_Si": 0.27, "share_of_its_oxygens_on_Hf": 0.73}}, "Si_O_Si_bridges": 41, "oxygens_on_one_Si": 16, "O_O_bonds": 0}, "structure_from_the_learned_potentials": {"cell_angstrom": [10.5, 10.5, 29.0], "elements": "Si Si Si Si O Si O O O O O O O O Si O Si O O O O Si Si O Si O Si Si O Si O Si O O Si O O Si Si O Si O O O Si O Si O O O O O O O O Si O O O Si O O O O O O Si O O O Si O O O O Hf Hf Hf O O Hf O Hf O Hf O O Hf O O Hf Hf O O Hf Hf O O Hf Hf O O O O Hf O O Hf O Hf O O Hf O O O O O O O Hf O O O O Hf Hf O O O O O Hf Hf O O O O O O O O Hf Hf O Sc Zr O O Sc O O O O Sc O O O Sc Zr Sc O O O Sc", "tags": "101101010100101010011001100100000010100100011100110111110010110101011110122222222111122111122121111111221112212121212212111211212211122212122222111111111111111111111", "positions_angstrom": [[6.049, 0.281, 13.153], [0.029, 0.477, 6.338], [4.5, 1.277, 11.038], [2.067, 2.26, 10.038], [0.359, 4.674, 5.699], [10.109, 3.58, 10.933], [9.82, 3.483, 7.721], [8.982, 2.544, 14.927], [0.684, 6.24, 7.908], [5.029, 1.356, 12.552], [0.181, 1.954, 5.686], [3.672, 9.9, 7.99], [0.249, 7.38, 10.145], [10.15, 7.222, 5.71], [4.428, 3.844, 9.62], [7.643, 7.976, 5.788], [10.368, 6.067, 9.296], [6.54, 6.491, 7.586], [8.519, 3.264, 5.418], [4.827, 10.365, 10.29], [1.634, 2.092, 14.157], [5.299, 6.483, 8.598], [2.772, 0.63, 7.389], [4.783, 8.63, 15.889], [8.444, 9.438, 11.867], [7.267, 3.893, 7.64], [9.726, 9.904, 8.859], [4.46, 8.355, 14.302], [4.418, 3.445, 8.089], [9.18, 8.419, 6.214], [9.658, 9.838, 5.538], [4.358, 3.107, 6.519], [4.987, 6.878, 5.507], [2.139, 1.494, 8.617], [8.23, 4.012, 15.231], [1.559, 10.446, 6.546], [8.964, 3.369, 18.731], [0.732, 6.16, 6.278], [6.57, 6.749, 5.997], [5.217, 7.988, 9.224], [3.713, 6.039, 6.17], [9.44, 8.628, 7.833], [3.912, 6.239, 7.774], [5.173, 2.604, 10.362], [4.122, 9.186, 9.396], [7.172, 10.435, 12.066], [8.556, 4.02, 8.595], [9.779, 0.637, 7.782], [2.891, 1.358, 11.095], [7.336, 4.628, 14.047], [2.232, 6.563, 5.777], [0.549, 2.32, 10.525], [5.222, 5.284, 9.747], [1.13, 8.98, 11.98], [8.686, 3.341, 10.089], [1.262, 8.633, 10.434], [7.074, 5.351, 5.347], [8.817, 5.601, 8.918], [10.099, 3.749, 12.528], [9.993, 3.36, 6.11], [0.34, 4.867, 10.265], [2.851, 3.72, 10.042], [3.708, 4.437, 5.822], [0.751, 9.782, 9.403], [3.584, 1.677, 6.43], [4.486, 3.15, 16.52], [7.146, 3.866, 6.016], [2.852, 8.177, 14.267], [2.843, 8.457, 10.078], [8.872, 9.777, 10.279], [7.66, 4.485, 18.353], [5.812, 2.971, 5.785], [5.865, 0.54, 17.834], [0.67, 6.654, 23.6], [7.674, 6.653, 23.593], [4.173, 0.035, 22.122], [5.922, 2.699, 23.223], [7.673, 0.037, 22.124], [5.922, 4.17, 21.83], [9.425, 6.698, 21.637], [9.422, 2.699, 23.23], [9.556, 0.36, 18.082], [4.064, 9.492, 17.602], [6.063, 8.399, 17.907], [2.189, 6.676, 15.705], [5.924, 6.697, 21.637], [9.423, 4.17, 21.839], [4.43, 4.42, 17.991], [0.938, 3.116, 16.541], [4.309, 5.625, 19.978], [0.44, 4.345, 18.046], [7.673, 5.284, 22.12], [7.669, 3.847, 23.65], [0.509, 5.534, 19.957], [0.673, 5.286, 22.126], [9.589, 1.656, 19.562], [7.641, 0.585, 19.852], [8.07, 7.912, 12.245], [0.56, 3.708, 14.324], [2.452, 1.547, 19.596], [3.997, 2.754, 19.268], [0.8, 8.022, 19.573], [2.419, 1.45, 21.64], [2.422, 9.423, 21.839], [7.74, 9.648, 18.171], [0.698, 0.229, 20.021], [4.178, 0.283, 19.981], [0.671, 0.037, 22.126], [5.924, 1.447, 21.64], [5.89, 7.069, 19.543], [2.419, 6.701, 21.642], [7.692, 5.477, 19.961], [4.173, 5.285, 22.121], [0.849, 6.191, 17.165], [4.174, 6.652, 23.596], [0.385, 7.638, 14.987], [9.422, 9.421, 21.834], [4.173, 3.844, 23.648], [3.819, 0.463, 16.0], [5.923, 9.419, 21.833], [5.743, 1.649, 19.542], [6.23, 5.725, 17.988], [8.99, 5.628, 17.941], [0.672, 1.404, 23.601], [2.283, 0.396, 17.97], [9.388, 6.929, 19.521], [2.422, 2.699, 23.226], [7.723, 8.155, 19.763], [7.671, 9.095, 23.65], [0.669, 9.097, 23.651], [3.985, 8.019, 19.239], [6.394, 3.433, 18.874], [2.419, 6.633, 19.45], [2.421, 7.949, 23.227], [4.173, 9.094, 23.65], [0.673, 3.847, 23.653], [9.406, 9.982, 13.186], [7.673, 1.404, 23.599], [3.97, 6.054, 16.65], [4.172, 1.402, 23.595], [2.423, 4.171, 21.837], [9.422, 1.45, 21.643], [5.923, 7.947, 23.223], [9.422, 7.948, 23.223], [9.599, 4.923, 15.35], [5.423, 1.54, 16.042], [0.695, 9.466, 18.181], [1.863, 5.158, 14.542], [0.415, 0.003, 15.537], [5.856, 6.927, 16.284], [9.414, 8.285, 17.826], [2.302, 8.457, 17.253], [6.695, 0.93, 14.484], [0.844, 2.743, 19.384], [0.911, 9.155, 13.863], [5.312, 6.973, 14.116], [7.966, 9.959, 16.219], [7.48, 3.945, 16.674], [9.521, 6.826, 16.187], [8.972, 0.5, 14.946], [1.965, 1.422, 15.906], [7.678, 7.054, 15.4], [5.118, 9.471, 13.385], [2.464, 4.821, 18.469], [7.229, 6.568, 13.518]]}, "structure_after_r2SCAN": {"cell_angstrom": [10.5, 10.5, 29.0], "elements": "Si Si Si Si O Si O O O O O O O O Si O Si O O O O Si Si O Si O Si Si O Si O Si O O Si O O Si Si O Si O O O Si O Si O O O O O O O O Si O O O Si O O O O O O Si O O O Si O O O O Hf Hf Hf O O Hf O Hf O Hf O O Hf O O Hf Hf O O Hf Hf O O Hf Hf O O O O Hf O O Hf O Hf O O Hf O O O O O O O Hf O O O O Hf Hf O O O O O Hf Hf O O O O O O O O Hf Hf O Sc Zr O O Sc O O O O Sc O O O Sc Zr Sc O O O Sc", "tags": "101101010100101010011001100100000010100100011100110111110010110101011110122222222111122111122121111111221112212121212212111211212211122212122222111111111111111111111", "positions_angstrom": [[6.003, 0.078, 13.035], [0.029, 0.477, 6.338], [4.468, 1.279, 11.037], [2.054, 2.269, 10.022], [0.359, 4.674, 5.699], [10.056, 3.523, 10.854], [9.82, 3.483, 7.721], [8.884, 2.268, 14.674], [0.684, 6.24, 7.908], [5.017, 1.251, 12.553], [0.181, 1.954, 5.686], [3.672, 9.9, 7.99], [0.265, 7.356, 10.153], [10.15, 7.222, 5.71], [4.409, 3.848, 9.617], [7.643, 7.976, 5.788], [10.37, 6.054, 9.29], [6.54, 6.491, 7.586], [8.519, 3.264, 5.418], [4.788, 10.375, 10.276], [1.438, 1.696, 13.904], [5.299, 6.483, 8.598], [2.772, 0.63, 7.389], [4.594, 8.277, 15.548], [8.422, 9.309, 11.796], [7.267, 3.893, 7.64], [9.726, 9.904, 8.859], [4.34, 8.089, 13.944], [4.418, 3.445, 8.089], [9.18, 8.419, 6.214], [9.658, 9.838, 5.538], [4.358, 3.107, 6.519], [4.987, 6.878, 5.507], [2.139, 1.494, 8.617], [8.117, 3.74, 14.873], [1.559, 10.446, 6.546], [8.738, 3.129, 18.294], [0.732, 6.16, 6.278], [6.57, 6.749, 5.997], [5.236, 7.992, 9.223], [3.713, 6.039, 6.17], [9.44, 8.628, 7.833], [3.912, 6.239, 7.774], [5.141, 2.624, 10.403], [4.125, 9.178, 9.38], [7.133, 10.279, 11.957], [8.556, 4.02, 8.595], [9.779, 0.637, 7.782], [2.868, 1.397, 11.112], [7.301, 4.365, 13.642], [2.232, 6.563, 5.777], [0.522, 2.288, 10.466], [5.22, 5.284, 9.748], [1.14, 9.086, 11.86], [8.627, 3.3, 10.052], [1.28, 8.621, 10.354], [7.074, 5.351, 5.347], [8.817, 5.601, 8.918], [9.956, 3.65, 12.435], [9.993, 3.36, 6.11], [0.305, 4.828, 10.247], [2.826, 3.735, 10.021], [3.708, 4.437, 5.822], [0.771, 9.755, 9.322], [3.584, 1.677, 6.43], [3.929, 2.714, 16.238], [7.146, 3.866, 6.016], [2.736, 7.877, 13.904], [2.859, 8.408, 10.036], [8.894, 9.752, 10.264], [7.426, 4.242, 17.924], [5.812, 2.971, 5.785], [5.73, 0.257, 17.425], [0.462, 6.374, 23.14], [7.466, 6.373, 23.133], [3.965, -0.245, 21.663], [5.715, 2.419, 22.763], [7.465, -0.243, 21.664], [5.715, 3.89, 21.37], [9.217, 6.418, 21.178], [9.214, 2.419, 22.77], [9.259, 0.227, 17.489], [3.947, 9.208, 17.259], [5.869, 8.108, 17.525], [2.043, 6.403, 15.324], [5.716, 6.417, 21.177], [9.216, 3.89, 21.379], [4.178, 4.131, 17.634], [0.812, 2.824, 16.241], [4.13, 5.324, 19.503], [0.202, 4.101, 17.649], [7.466, 5.004, 21.66], [7.461, 3.567, 23.19], [0.294, 5.273, 19.518], [0.465, 5.006, 21.666], [9.353, 1.399, 19.087], [7.459, 0.298, 19.44], [8.041, 7.761, 12.06], [0.454, 3.372, 14.137], [2.236, 1.338, 19.167], [3.814, 2.498, 18.993], [0.601, 7.783, 19.113], [2.212, 1.17, 21.18], [2.214, 9.143, 21.379], [7.531, 9.328, 17.771], [0.437, -0.035, 19.508], [3.989, -0.003, 19.518], [0.463, -0.243, 21.666], [5.717, 1.167, 21.18], [5.694, 6.755, 19.125], [2.211, 6.421, 21.182], [7.449, 5.17, 19.531], [3.965, 5.005, 21.662], [0.726, 5.982, 16.872], [3.967, 6.372, 23.136], [0.274, 7.38, 14.671], [9.214, 9.141, 21.374], [3.966, 3.564, 23.188], [3.773, 0.113, 15.599], [5.716, 9.139, 21.373], [5.546, 1.365, 19.127], [6.052, 5.425, 17.559], [8.77, 5.412, 17.545], [0.464, 1.124, 23.141], [2.177, 0.155, 17.566], [9.238, 6.701, 19.096], [2.215, 2.419, 22.766], [7.538, 7.868, 19.35], [7.463, 8.815, 23.191], [0.462, 8.817, 23.191], [3.828, 7.743, 18.885], [6.165, 3.128, 18.396], [2.173, 6.452, 18.846], [2.214, 7.669, 22.767], [3.966, 8.814, 23.19], [0.465, 3.567, 23.193], [9.344, 9.803, 13.148], [7.465, 1.124, 23.14], [3.788, 5.757, 16.321], [3.964, 1.122, 23.135], [2.215, 3.891, 21.377], [9.214, 1.17, 21.184], [5.715, 7.667, 22.763], [9.214, 7.668, 22.764], [9.492, 4.624, 15.162], [5.249, 1.339, 15.722], [0.521, 9.284, 17.65], [1.768, 4.83, 14.272], [0.397, -0.367, 15.51], [5.699, 6.614, 15.877], [9.251, 8.066, 17.441], [2.172, 8.14, 16.973], [6.655, 0.673, 14.391], [0.605, 2.486, 18.981], [0.863, 9.019, 13.717], [5.196, 6.711, 13.72], [7.78, 9.425, 15.812], [7.235, 3.679, 16.243], [9.354, 6.607, 15.818], [8.923, 0.224, 14.956], [2.078, 1.286, 15.659], [7.525, 6.707, 15.028], [5.037, 9.271, 13.142], [2.241, 4.498, 18.094], [7.122, 6.3, 13.128]]}, "run_times": ["melt and quench of 2 cells with the learned potential PET-MAD, 64 runs (165 atoms): 1,986 to 4,777 s each on 4 vCPUs (AMD EPYC, Intel Xeon).", "r²SCAN relaxation, 128 runs (165 atoms): 116 to 967 s each on 16 vCPUs (AMD EPYC, Intel Xeon).", "HSE06 single point, 4 runs (165 atoms): 430 to 681 s each on 16 vCPUs (AMD EPYC)."]}